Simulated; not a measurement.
{"reaction": "ZrF3Cl → ZrF3 + Cl", "what": "Loss of Cl from chlorotrifluorozirconium as a radical, in the gas", "about": "Each species is calculated as one uncharged molecule in vacuum, in its lowest form found, whatever its form in a real solid, liquid or vapour. Molecules are chosen to fill series, and some have never been made.", "series": ["Loss of Cl from MF3Cl as a radical, in the gas", "Loss of X from ZrF3X as a radical, in the gas", "Loss of Cl from ZrClZ3 as a radical, in the gas", "Loss of Cl from ZrClₙF₄₋ₙ as a radical, in the gas"], "method": {"program": "The DFT code, in Gaussian basis sets, with all electrons and scalar relativity (X2C).", "structures": "Shapes, conformers and spins were searched with the learned potential OrbMol-v2. The lowest few of each spin were then relaxed in PBE0-D3(BJ), which also gave the harmonic vibrations. That used x2c-TZVPPall on C and H, and the energies' basis on other atoms.", "energies": "Single points on those structures, each with a search for lower electronic states, in x2c-TZVPPall (quadruple zeta from K on) with added diffuse functions, and with no counterpoise correction. Open shells are unrestricted, and so is a singlet where that lowers it. Each species has the spin that is lowest in ωB97M-V, which is the main method. ωB97M(2) is a double hybrid. Its second-order term can fail badly for a partly filled d shell, above all in the first row.", "CCSD(T)": "On restricted Hartree–Fock orbitals, in x2c-TZVPPall, plus MP2's change on going to x2c-QZVPPall with added diffuse functions. Hf to Hg instead have cc-pwCVTZ-PP and cc-pwCVQZ-PP, with core potentials. The valence is correlated, with any shells just under it, and the rest is frozen. It isn't extrapolated to a complete basis.", "thermal_terms": "An ideal gas at 1 bar, of rigid rotors with PBE0-D3(BJ)'s unscaled harmonic vibrations. The entropy of modes under about 100 cm⁻¹ is damped by Grimme's formula. Only one conformer counts, so entropies and free energies of floppy molecules are rough. All the methods share these terms, and the spin–orbit shift.", "charges_and_bond_orders": "Intrinsic charges and spin populations come from the DFT code's own form of intrinsic atomic orbitals, and bond orders are Wiberg–Mayer indices in similar orbitals.", "spin_orbit_coupling": "Its shift is that of self-consistent two-component PBE0, in a triple-zeta basis with spin–orbit core potentials on heavy atoms. A light degenerate radical has its first-order lowering instead, and a free F, Cl or Br atom has its hydride's shift plus that lowering (an atom's from the DFT code's built-in PBE atom)."}, "check_against_measurements": "This reaction counts as unchecked, as the check had too few cases like it. On 30 measured transition metals' bond enthalpies (nearly all to F, Cl or methyl, and none of them to Zr or Hf), ωB97M-V is off by a mean of 18 kJ/mol (4.8%), and passes the marks that were set beforehand.", "check_of_the_search": "Of 139 random reactions that were searched again, with 2.5 times the effort and other random starts, 0 of 263 species and 2 of 32 saddles came out over 4 kJ/mol lower. The largest fall in a barrier was 41 kJ/mol (13%). The reaction enthalpies moved by a mean of 0.1 kJ/mol (0.04%). That leaves out 1 whose repeat hadn't ended.", "products_less_reactants": {"enthalpy_at_298_K_kJ_per_mol": {"ωB97M-V": 495.5, "PBE0-D3(BJ)": 490.5, "r²SCAN-D4": 497.8, "ωB97M(2)": 492.2, "CCSD(T)": 489.7}, "agreement": "The 5 values agree on its sign. They span 8 kJ/mol, or 2% of ωB97M-V's.", "its_parts_kJ_per_mol": {"ωB97M-V electronic energy": 501.8, "spin–orbit shift": -3.7, "PBE0-D3(BJ) zero-point energy": -5.2, "heating to 298 K": 2.6}, "PBE0-D3(BJ)_entropy_at_298_K_J_per_mol_K": 132, "ωB97M-V_Gibbs_energy_at_1_bar_kJ_per_mol": {"298 K": 456, "500 K": 430, "700 K": 404}, "D3(BJ)_dispersion's_part_of_PBE0's_value_kJ_per_mol": 4.6}, "the_broken_bond_in_PBE0-D3(BJ)": {"ligand": "Cl", "distances_Å": {"Zr–Cl": 2.342}, "bond_order": 0.98, "relaxed_force_constant_N_per_m": 240, "ligand's_intrinsic_charge_e": -0.39, "ligand's_Bader_charge_e": -0.63, "electronic_energy_to_part_the_unrelaxed_fragments_kJ_per_mol": 517, "their_relaxation_afterwards_kJ_per_mol": {"the rest": -21, "the ligand": 0}}, "ceilings_on_the_rate": {"method": "A rough ceiling, as no path was searched: the equilibrium constant, times the rate at which the two products would rejoin if every collision of hard spheres 5 Å across did so, and at most kT/h. A barrier to rejoining, a change of spin or the need to line up makes the real rate lower, perhaps by powers of ten. It's the forward rate alone, in the high-pressure limit, so a small molecule at a reactor's pressure can be far slower, and a surface far faster. The rates aren't checked against measurements, and an error of 10 kJ/mol changes one 8-fold at 300 °C. The methods share their entropies, whose error can be tenfold too, and isn't in the spread.", "200 °C": {"log10_of_the_rate_per_s": {"ωB97M-V": -38.0, "PBE0-D3(BJ)": -37.4, "r²SCAN-D4": -38.2, "ωB97M(2)": -37.6, "CCSD(T)": -37.3}, "spread_across_methods_in_powers_of_ten": 0.9, "in_ωB97M-V": {"set_by": "the products' parting", "ΔH_kJ_per_mol": 496, "log10_of_the_prefactor_of_exp(−ΔH/RT)_per_s": 16.7}}, "300 °C": {"log10_of_the_rate_per_s": {"ωB97M-V": -28.5, "PBE0-D3(BJ)": -28.0, "r²SCAN-D4": -28.7, "ωB97M(2)": -28.2, "CCSD(T)": -28.0}, "spread_across_methods_in_powers_of_ten": 0.7, "in_ωB97M-V": {"set_by": "the products' parting", "ΔH_kJ_per_mol": 495, "log10_of_the_prefactor_of_exp(−ΔH/RT)_per_s": 16.7}}, "400 °C": {"log10_of_the_rate_per_s": {"ωB97M-V": -21.8, "PBE0-D3(BJ)": -21.4, "r²SCAN-D4": -22.0, "ωB97M(2)": -21.6, "CCSD(T)": -21.4}, "spread_across_methods_in_powers_of_ten": 0.6, "in_ωB97M-V": {"set_by": "the products' parting", "ΔH_kJ_per_mol": 495, "log10_of_the_prefactor_of_exp(−ΔH/RT)_per_s": 16.6}}}, "species": [{"species": "ZrF3Cl", "name": "chlorotrifluorozirconium", "formula": "ClF3Zr", "spin": "singlet", "starts_relaxed": {"by the learned potential": 16, "by DFT, until clearly higher": 3}, "in_PBE0-D3(BJ)": {"bonds_to_the_centre": [{"ligand": "F", "count": 3, "distances_Å": {"Zr–F": 1.884}, "bond_order": 0.86, "relaxed_force_constant_N_per_m": 416, "ligand's_intrinsic_charge_e": -0.48}, {"ligand": "Cl", "count": 1, "distances_Å": {"Zr–Cl": 2.342}, "bond_order": 0.98, "relaxed_force_constant_N_per_m": 240, "ligand's_intrinsic_charge_e": -0.39}], "angles_degrees": {"Cl–Zr–F": [110], "F–Zr–F": [109]}, "centre's_charge_e": {"intrinsic": 1.82, "Bader": 2.69}, "dipole_moment_D": 0.15, "highest_filled_level_eV": -9.97, "orbital_gap_eV": 8.23, "zero_point_energy_kJ_per_mol": 19.3, "entropy_at_298_K_J_per_mol_K": 345, "strongest_harmonic_infrared_bands_[cm⁻¹,km/mol]": [[128, 11], [168, 39], [412, 93], [683, 478]], "atoms_Å": "Zr 0.000 0.000 0.000; F 1.381 -1.030 -0.763; F 0.586 1.783 0.172; F -0.402 -0.682 1.710; Cl -1.904 -0.087 -1.361"}}, {"species": "ZrF3", "name": "zirconium trifluoride", "formula": "F3Zr", "spin": "doublet", "⟨S²⟩_in_ωB97M-V": 0.751, "starts_relaxed": {"by the learned potential": 16, "by DFT, until clearly higher": 5}, "in_PBE0-D3(BJ)": {"bonds_to_the_centre": [{"ligand": "F", "count": 3, "distances_Å": {"Zr–F": 1.9}, "bond_order": 0.84, "relaxed_force_constant_N_per_m": 390, "ligand's_intrinsic_charge_e": -0.51}], "angles_degrees": {"F–Zr–F": [120]}, "centre's_charge_e": {"intrinsic": 1.52, "Bader": 2.17}, "centre's_intrinsic_spin_population": 1.02, "dipole_moment_D": 0.0, "highest_filled_level_eV": -5.88, "orbital_gap_eV": 3.57, "zero_point_energy_kJ_per_mol": 14.1, "entropy_at_298_K_J_per_mol_K": 312, "strongest_harmonic_infrared_bands_[cm⁻¹,km/mol]": [[160, 21], [671, 419]], "atoms_Å": "Zr 0.000 0.000 0.000; F 0.396 1.121 -1.483; F 1.314 -0.306 1.338; F -1.711 -0.814 0.145"}}, {"species": "Cl", "name": "chlorine atom", "formula": "Cl", "smiles": "[Cl]", "spin": "doublet", "⟨S²⟩_in_ωB97M-V": 0.752}], "run_times": ["search over shapes, conformers and spins, with the learned potential OrbMol-v2, 2 runs (4 to 5 atoms): 10 to 24 s each on 4 vCPUs (AMD EPYC).", "PBE0-D3(BJ) relaxations and vibrations, in the DFT code, 3 runs (1 to 5 atoms): 5 to 458 s each on 4 vCPUs (AMD EPYC, Intel Xeon).", "single points in four functionals, with PBE0's charges and bond orders, in the DFT code, 3 runs (1 to 5 atoms): 7 to 85 s each on 4 vCPUs (AMD EPYC, Intel Xeon).", "PBE0 single points without and with spin–orbit coupling, in the DFT code, 3 runs (2 to 5 atoms): 3 to 32 s each on 4 vCPUs (AMD EPYC).", "CCSD(T) in a triple-zeta basis, and MP2 in a quadruple-zeta one, in the DFT code, 2 runs (4 to 5 atoms): 39 to 85 s each on 8 vCPUs (AMD EPYC).", "CCSD(T) in a triple-zeta basis, and MP2 in a quadruple-zeta one, in the DFT code (1 atoms): 4 s on 4 vCPUs (AMD EPYC).", "PBE0-D3(BJ) single points of the two unrelaxed fragments, in the DFT code (4 atoms): 8 s on 4 vCPUs (AMD EPYC)."]}